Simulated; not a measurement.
{"formula": "VB2", "space_group": "P6/mmm", "property": "relaxed structure and ground state", "method": {"name": "PBE", "program": "VASP 6.6.1", "in_general": "The crystal is relaxed with density functional theory in VASP, a plane-wave PAW code, using PBE, a GGA functional, with spin. DFT starts from a learned potential's guess (PET-MAD or PET-OMat) where that lies near the starting structure, and from the starting structure too where the guess goes far. A few collinear magnetic orders are tried wherever a moment survives, and the relaxation keeps the starting symmetry unless such an order lowers it. All this is at 0 K, for perfectly ordered crystals, without zero-point energy, spin–orbit coupling, a Hubbard U or long-range dispersion forces. VASP gives the energies, forces and stresses, and our own optimiser moves the atoms and the cell, with the stress corrected for the finite cutoff."}, "values": {"volume_Å3_per_atom": 7.84, "density_g_per_cm3": 5.12, "formation_energy_eV_per_atom": -0.744, "band_gap_eV": 0.0, "magnetic_order": "none"}, "structure": {"cell": {"a": 2.995, "c": 3.027}, "sites": [["V", "1a", 0, 0, 0], ["B", "2d", "1/3", "2/3", 0.5]], "relaxed_in": "PBE", "starting_structure": "a measured one from the Crystallography Open Database", "before_relaxation": {"space_group": "P6/mmm", "cell": {"a": 2.998, "c": 3.056}, "sites": [["V", "1a", 0, 0, 0], ["B", "2d", "1/3", "2/3", 0.5]]}}, "measured": ["Measured at 295 K: a = 2.998 Å and c = 3.056 Å (Terlan et al., Acta Crystallographica B, 2015; COD 2107290). The relaxed volume is 1.1% smaller."], "notes_on_the_results": {"notes": ["Relaxed VB₂: space group P6/mmm, 3 atoms in the primitive cell, 7.84 Å³ per atom, 5.12 g/cm³", "Neighbours: V has 12 B at 2.30 Å and 8 V (6 at 3.00 and 2 at 3.03 Å). B has 3 B at 1.73 Å and 6 V at 2.30 Å.", "Formation energy: −0.744 eV per atom, from bcc V (space group Im-3m) and α-rhombohedral B (space group R-3m).", "Magnetism: no moments. No lower state came from starting with parallel spins.", "Band gap (PBE): none, so it is a metal. The density of states at the Fermi level, averaged over about 0.1 eV, is 0.42 per eV per atom."]}, "run_times": {"this_calculation": ["VASP, PBE single point, 3 runs (3 atoms, light settings): from 7 s (11×11×11 k-mesh) to 9 s (6×6×6 k-mesh, spin-polarised) on 16 vCPUs, summing to 24 s.", "The learned potential PET-OMat, finite-difference Hessian to precondition DFT's relaxation, 2 runs (3 atoms): 10 to 13 s each on 4 vCPUs (AMD EPYC).", "VASP, PBE relaxation, 2 runs (3 atoms, 2 steps): 13 s (10×10×10 k-mesh) and 23 s (5,400 k-points) on 16 vCPUs.", "VASP, PBE single point with band energies (3 atoms, 13×13×13 k-mesh, bands at 340 k-points): 17 s on 16 vCPUs (AMD EPYC).", "Together these used 22 vCPU-minutes."]}}